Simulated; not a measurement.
{"formula": "C13H18BrNO2", "space_group": "P-1", "property": "orbital make-up of the electronic states", "method": {"name": "r²SCAN+rVV10, with Löwdin's projections of the states", "program": "our DFT code", "known_error": "In our tests on 61 crystals, our DFT code and VASP agreed within 0.05 eV on a centre and 1 point on a share nine times in ten, but another choice of orbitals often changes a share by 10 to 60% of itself, and typically moves a centre by 0.1 eV, or by 0.3 for an early metal's d and 0.7 for a metal's p."}, "notes": ["Our DFT code projects the states on free atoms' orbitals, made orthogonal by Löwdin's method, and our own script averages over energy, so counts and shares are approximate.", "A shell's centre is the mean energy of the middle 80% of its filled states, over all its element's atoms, and its marks are the means around their 10% and 90% points. Its count includes its share of the bonds, so a formally empty shell has one too.", "What a shell has below the lowest energy that is counted, as in the 2s bands of N, O and F, is left out, so its count can be short.", "Energies are from the valence-band top, and states are counted down to −12 eV. A shell may have gaps between its marks, so its centre is a mean and needn't be a level. Weight in a distant band can pull a mark far out, and the centre too.", "The shares of the highest filled and the lowest empty state are means over any states that are degenerate with them. Those within 0.3 eV can differ, since a flatter band nearby can outweigh that state.", "The rest of the states lies in shells that aren't named, such as most elements' outer s, or in no orbital, as between the atoms.", "These states are calculated without spin–orbit coupling, which would split Br 4p.", "The remaining notes are on the crystal's structure and ground state.", "In a crystal of molecules, the gap in r²SCAN+rVV10 was typically 35 to 45% narrower than by G₀W₀ in our tests."], "values": {"filled_shells": {"C 2p": {"electrons_per_atom": 2.8, "centre_eV": -4.52, "lower_mark_eV": -8.8, "upper_mark_eV": -1.3}, "H 1s": {"electrons_per_atom": 0.7, "centre_eV": -5.21, "lower_mark_eV": -9.6, "upper_mark_eV": -2.4}, "O 2p": {"electrons_per_atom": 4.7, "centre_eV": -2.29, "lower_mark_eV": -6.4, "upper_mark_eV": -0.2}, "N 2p": {"electrons_per_atom": 3.9, "centre_eV": -6.68, "lower_mark_eV": -9.0, "upper_mark_eV": -3.0}, "Br 4p": {"electrons_per_atom": 5.0, "centre_eV": -2.23, "lower_mark_eV": -5.3, "upper_mark_eV": -0.7}}, "shares_within_0.3_eV_of_the_valence_band_top_percent": {"O 2p": 50, "C 2p": 41, "Br 4p": 5, "N 2p": 2, "H 1s": 1, "the rest": 1}, "shares_within_0.3_eV_of_the_conduction_band_bottom_percent": {"C 2p": 86, "O 2p": 9, "H 1s": 1, "the rest": 4}, "shares_of_the_highest_filled_state_percent": {"C 2p": 70, "O 2p": 19, "Br 4p": 9, "N 2p": 1, "the rest": 1}, "shares_of_the_lowest_empty_state_percent": {"C 2p": 86, "O 2p": 9, "H 1s": 1, "the rest": 5}}, "structure": {"cell": {"a": 5.469, "b": 7.281, "c": 16.75, "alpha": 92.09, "beta": 98.33, "gamma": 107.33}, "sites": [["C", "2i", 0.0042, 0.3252, 0.2169], ["C", "2i", 0.0178, 0.1662, 0.8225], ["C", "2i", 0.0445, 0.7288, 0.7059], ["C", "2i", 0.1561, 0.322, 0.3594], ["C", "2i", 0.1634, 0.8327, 0.3253], ["C", "2i", 0.2078, 0.6825, 0.9266], ["C", "2i", 0.2146, 0.7234, 0.8494], ["C", "2i", 0.2189, 0.9019, 0.2432], ["C", "2i", 0.2583, 0.4293, 0.2076], ["C", "2i", 0.4043, 0.9009, 0.3899], ["C", "2i", 0.4079, 0.4237, 0.3509], ["C", "2i", 0.447, 0.7329, 0.9888], ["C", "2i", 0.4551, 0.4768, 0.2741], ["H", "2i", 0.0088, 0.8845, 0.3435], ["H", "2i", 0.0256, 0.6122, 0.9471], ["H", "2i", 0.1111, 0.1596, 0.9494], ["H", "2i", 0.1037, 0.3228, 0.8261], ["H", "2i", 0.0902, 0.6747, 0.32], ["H", "2i", 0.1455, 0.0261, 0.0941], ["H", "2i", 0.1682, 0.102, 0.8118], ["H", "2i", 0.1834, 0.8098, 0.0829], ["H", "2i", 0.2397, 0.8081, 0.6976], ["H", "2i", 0.2919, 0.0601, 0.248], ["H", "2i", 0.3021, 0.4741, 0.1489], ["H", "2i", 0.3728, 0.8488, 0.2254], ["H", "2i", 0.3701, 0.8412, 0.4475], ["H", "2i", 0.4033, 0.7961, 0.8335], ["H", "2i", 0.3494, 0.4423, 0.7332], ["H", "2i", 0.4703, 0.0581, 0.4009], ["H", "2i", 0.4376, 0.5373, 0.5974], ["H", "2i", 0.4364, 0.143, 0.6289], ["O", "2i", 0.3335, 0.216, 0.0341], ["O", "2i", 0.4172, 0.7215, 0.0621], ["N", "2i", 0.0521, 0.8817, 0.0971], ["Br", "2i", 0.0829, 0.2514, 0.4635]], "relaxed_in": "r²SCAN+rVV10", "starting_structure": "a measured one from the Crystallography Open Database"}, "ground_state": {"method": "r²SCAN+rVV10", "program": "our DFT code", "energy_above_hull_meV_per_atom": 159, "magnetic_order": "none"}, "run_times": {"this_property": ["Our DFT code, r²SCAN+rVV10 single point with density of states (70 atoms, 60 k-points, 352-point k-mesh for the density of states): 2.4 min on 16 vCPUs (AMD EPYC)."]}}